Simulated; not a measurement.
{"formula": "Ba7Cl2F12", "space_group": "P-6", "property": "electronic permittivity and Born charges", "method": {"name": "HSE06 perturbation theory, with the ions held, on the structure from r²SCAN", "program": "dft", "known_error": "In our tests of HSE06 on 19 crystals without moments, the electronic permittivity was typically 2% from the measured one, and at worst 35% too low."}, "notes": ["The indices and the reflectance, at normal incidence, hold well below the gap and above the vibrations, and the polarisability is by Clausius and Mossotti's relation. A single permittivity is a mean over directions, and the single index and the reflectance follow from the mean electronic permittivity. The principal indices are listed lowest first, and the birefringence is their spread.", "Tensors have x along a and y in the plane of a and b, and a Born tensor is that of the atom at its site's listed position, with a row for each direction of the field. An element's sites are numbered in the structure's order.", "The structure's stability wasn't tested in HSE06.", "The remaining notes are on the crystal's structure and ground state.", "The gap of a halide in r²SCAN is typically 25 to 35% too narrow, by our tests."], "structure": {"cell": {"a": 10.638, "c": 4.166}, "sites": [["Ba", "1a", 0, 0, 0], ["Ba", "3j", 0.409, 0.1095, 0], ["Ba", "3k", 0.1128, 0.7112, 0.5], ["Cl", "1c", "1/3", "2/3", 0], ["Cl", "1f", "2/3", "1/3", 0.5], ["F", "3j", 0.1217, 0.2767, 0], ["F", "3j", 0.4314, 0.3688, 0], ["F", "3k", 0.0494, 0.4358, 0.5], ["F", "3k", 0.2159, 0.1179, 0.5]], "relaxed_in": "r²SCAN", "starting_structure": "a calculated one from the Materials Project"}, "values": {"electronic_permittivity": 2.5, "refractive_index": 1.58, "principal_refractive_indices": [1.58, 1.58, 1.585], "birefringence": 0.005, "reflectance_below_the_gap": 0.051, "electronic_polarisability_Å3_per_formula_unit": 32.5, "electronic_permittivity_tensor": [[2.5, 0, 0], [0, 2.5, 0], [0, 0, 2.51]], "born_charges_e": [{"site": "Ba1", "mean": 2.66, "tensor": [[2.79, -0.03, 0], [0.03, 2.79, 0], [0, 0, 2.41]]}, {"site": "Ba2", "mean": 2.63, "tensor": [[2.56, 0.01, 0], [0, 2.77, 0], [0, 0, 2.56]]}, {"site": "Ba3", "mean": 2.64, "tensor": [[2.52, 0.02, 0], [0.01, 2.68, 0], [0, 0, 2.72]]}, {"site": "Cl1", "mean": -1.2, "tensor": [[-1.13, -0.01, 0], [0.01, -1.13, 0], [0, 0, -1.35]]}, {"site": "Cl2", "mean": -1.2, "tensor": [[-1.13, 0.01, 0], [-0.01, -1.13, 0], [0, 0, -1.33]]}, {"site": "F1", "mean": -1.36, "tensor": [[-1.38, -0.08, 0], [-0.09, -1.46, 0], [0, 0, -1.24]]}, {"site": "F2", "mean": -1.34, "tensor": [[-1.42, 0.05, 0], [0.06, -1.35, 0], [0, 0, -1.24]]}, {"site": "F3", "mean": -1.34, "tensor": [[-1.31, -0.11, 0], [-0.08, -1.35, 0], [0, 0, -1.36]]}, {"site": "F4", "mean": -1.32, "tensor": [[-1.31, 0, 0], [-0.02, -1.29, 0], [0, 0, -1.35]]}]}, "ground_state": {"method": "r²SCAN", "program": "dft", "energy_above_hull_meV_per_atom": 2, "magnetic_order": "none"}, "run_times": {"this_property": ["HSE06 single point (21 atoms, 16 k-points): 26 s on 16 vCPUs (AMD EPYC).", "HSE06 DFPT permittivity and Born charges with their ground state (21 atoms, 16 k-points, further k-points of its own for the field's response): 74 s on 32 vCPUs (AMD EPYC).", "Together these used 46 vCPU-minutes."]}}